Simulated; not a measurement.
{"formula": "LaOs4Sb12", "space_group": "Im-3", "property": "sound speeds, the Debye temperature, and rough estimates of the thermal conductivity", "method": {"name": "Christoffel's equation for sound, starting from the crystal as relaxed in AM05", "program": "VASP 6.6.1", "run_in": "AM05", "by_quantity": ["Debye temperature, longitudinal speed of sound, transverse speed of sound: AM05, from the elastic constants"], "in_general": "The elastic constants, from strained cells in the ground state's own method, give the speeds and the Debye temperature. Cahill's model gives the conductivity of a glass, and Slack's formula a rough one for the crystal, with no scattering calculated and the anharmonicity guessed from Poisson's ratio. In our test on 51 measured crystals, with r²SCAN's elastic constants, Slack's was typically off by a factor of 2.6, either way. The ground state's own program gives the stresses. Our own scripts fit the elastic constants to them, and apply the published formulas."}, "values": {"longitudinal_sound_speed_of_a_polycrystal_in_km/s": 4.4, "shear_sound_speed_of_a_polycrystal_in_km/s": 2.43, "Debye_mean_of_the_sound_speeds_in_km/s": 2.69, "highest_sound_speed_in_any_direction_in_km/s": 4.8, "lowest_sound_speed_in_any_direction_in_km/s": 2.14, "acoustic_impedance_of_a_polycrystal_in_MRayl": 42.9, "Debye_temperature_from_the_elastic_constants_in_K": 279, "least_lattice_thermal_conductivity_at_300_K_by_Cahill's_model_in_W/(m_K)": 0.59, "lattice_thermal_conductivity_at_300_K_by_Slack's_formula_in_W/(m_K)": null}, "structure": {"cell": {"a": 9.297}, "sites": [["La", "2a", 0, 0, 0], ["Os", "8c", 0.25, 0.25, 0.25], ["Sb", "24g", 0, 0.1575, 0.3401]], "relaxed_in": "AM05", "starting_structure": "a calculated one from the Materials Project"}, "notes_on_the_results": {"notes": ["Sound, from the elastic constants by VASP's AM05: in a polycrystal 4.40 km/s lengthwise and 2.43 in shear, from a bulk modulus of 112 GPa, a shear modulus of 57.8 GPa and a density of 9.76 g/cm³. Its acoustic impedance is 42.9 MRayl.", "The three waves' speeds in km/s are 4.80, 2.14 and 2.14 along a. Over all directions they range from 2.14 to 4.80.", "Debye temperature: 279 K, from a mean speed of 2.69 km/s, which is over the single crystal's directions and weights the slowest waves most.", "Cahill's model gives 0.59 W/(m K) at 300 K for the conductivity that its lattice would have as a glass, which is roughly the least that it could have.", "In AM05 it is a metal, whose electrons carry and scatter heat, so Slack's estimate is left out."]}, "run_times": {"this_calculation": ["The learned potential PET-OMat, finite-difference Hessian to precondition DFT's relaxation, 2 runs (17 atoms): 12 s each on 4 vCPUs (AMD EPYC).", "VASP, AM05 relaxation in a fixed cell for the elastic constants, 2 runs (17 atoms, 7×7×7 k-mesh, 7 steps): 46 to 87 min each on 32 vCPUs.", "Together these used 71 vCPU-hours."]}}